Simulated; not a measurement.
{"material": "amorphous SiO₂/largely crystalline HfO₂ with an oxide layer of Mg", "family": "dipole layers between amorphous silica and largely crystalline hafnia", "design": {"dopant": "Mg", "codopant": null, "share": 50}, "added_cations_1e14_per_cm2": {"Mg": 7.26}, "method": "Learned potentials made this structure. NEP89 quenched the two films, and PET-MAD relaxed them, and then, with every mass set to 25 u, melted the middle of the stack at 5000 K, held it at 3200 K for 4.5 ps, cooled it to 1400 K in 9 ps and then to 100 K, and relaxed it. r²SCAN at 500 eV (PAW, Γ point, dipole correction) then relaxed it for up to 12 steps, towards 0.12 eV/Å. Atoms tagged 0 stayed where the potentials put them, and those tagged 2 moved as one body. A threshold shift is the vacuum step of a blank, which is the same stack with a layer of HfO₂, less this stack's.", "check_against_measurements": "This method missed its check: for six elements, differences between mean shifts were 0.32 V off, where 0.25 was allowed and predicting no change gives 0.44. That supports a large change's direction, and not its size. The other quantities are unchecked.", "limits": "There is no silicon channel, gate metal or fixed charge, and the layer was put at the interface by hand. The potentials have no explicit long-range electrostatics. PET-MAD's energies favour large dipoles more than r²SCAN's do, so it probably exaggerates differences between layers. The slab's free faces can set its gap.", "note": "This is one small glass. Its step scatters by about 0.8 V from glass to glass, so only the mean of many is a prediction. A state's shares are as the DFT code divides it among the atoms, and another division would give other shares.", "caution": "Some of these results are doubtful; see the notes after them.", "zero_of_the_shifts": "The blank only adds HfO₂ to HfO₂, which should shift nothing, yet its vacuum step lies 0.26 ± 0.05 V from that of the stack with no layer, for an unknown cause. So the zero of these shifts is unsure by about that much, and those from the blank were mostly more negative than the measured ones.", "threshold_shift_of_all_cells_V": {"mean": -0.404, "standard_error": 0.085, "cells": 128, "mean_from_the_stack_with_no_layer": -0.139}, "r2SCAN": {"vacuum_step_hafnia_less_silica_eV": -2.228, "slab_gap_eV": 3.443, "highest_filled_state_shares": {"O": 0.95, "Si": 0.04, "Hf": 0.0, "Mg": 0.01}, "lowest_empty_state_shares": {"O": 0.4, "Si": 0.0, "Hf": 0.6, "Mg": 0.0}, "threshold_shift_V": 0.605, "largest_force_left_eV_per_angstrom": 0.107, "dopants": {"Mg": {"effective_coordination_number": 3.9, "oxygen_bond_angstrom": 2.029, "share_of_its_oxygens_on_Si": 0.58, "share_of_its_oxygens_on_Hf": 0.58}}, "Si_O_Si_bridges": 40, "oxygens_on_one_Si": 17, "O_O_bonds": 0}, "structure_from_the_learned_potentials": {"cell_angstrom": [10.5, 10.5, 28.0], "elements": "O Si O Si O O O Si Si Si Si O O O O O O O Si O O O O O O O O Si Si O O O Si Si Si Si O O O O O Si O Si Si O O Si O O O Si Si Si O O Si O O O O O O O O O O Si Si O O Si O O O O Hf O Hf O Hf O O O O O O O Hf O O O O Hf O Hf Hf Hf Hf Hf O O O O O O O O Hf Hf O O O O O O O O Hf Hf O O Hf O Hf O O Hf O Hf O Hf O O Hf O Hf O Hf Hf O Hf O O O O Mg O O Mg O Mg O Mg Mg Mg O Mg Mg O", "tags": "1110001101110111100011001101110100101100111100011110000000010000010000011221121111111212211212212211222212111121112221121222222221121121221211221111111111111111", "positions_angstrom": [[9.453, 6.15, 12.593], [1.962, 3.345, 11.247], [6.131, 2.72, 9.63], [8.991, 2.382, 6.425], [5.299, 9.043, 7.324], [9.316, 6.219, 5.339], [3.148, 2.014, 10.566], [8.04, 2.297, 11.755], [4.609, 7.704, 7.907], [8.811, 5.353, 16.23], [9.649, 4.994, 11.506], [1.888, 10.181, 10.24], [9.418, 9.768, 7.687], [0.043, 10.154, 12.11], [6.907, 5.689, 9.761], [1.487, 8.029, 11.876], [4.323, 5.097, 9.76], [3.86, 3.095, 8.212], [1.38, 1.75, 6.784], [6.755, 5.609, 5.332], [1.923, 4.113, 9.771], [4.845, 7.617, 9.491], [10.026, 8.776, 5.338], [5.055, 3.831, 6.073], [8.325, 3.957, 11.85], [8.331, 1.616, 10.312], [8.08, 2.36, 7.779], [5.438, 6.243, 10.126], [5.69, 7.742, 12.884], [9.816, 8.547, 14.536], [10.437, 7.407, 7.537], [0.589, 4.36, 11.974], [5.292, 5.45, 6.005], [2.692, 6.386, 6.356], [2.651, 0.88, 9.5], [8.342, 5.941, 8.965], [5.424, 6.597, 11.722], [9.516, 5.382, 9.931], [0.071, 2.704, 6.698], [8.96, 0.892, 5.721], [7.055, 7.21, 13.615], [5.051, 3.588, 15.135], [10.128, 6.384, 16.518], [0.875, 9.213, 11.036], [9.948, 10.167, 6.188], [8.339, 5.241, 7.524], [8.464, 3.611, 5.506], [7.244, 1.764, 9.051], [5.46, 4.691, 14.0], [9.127, 1.712, 12.839], [0.908, 1.151, 14.144], [4.161, 2.634, 6.69], [5.199, 0.071, 7.839], [8.218, 5.172, 5.905], [0.951, 0.298, 6.186], [2.693, 2.35, 6.019], [10.4, 7.28, 5.906], [2.547, 5.174, 7.449], [3.906, 0.121, 8.818], [10.303, 8.666, 9.932], [8.208, 7.57, 8.806], [5.4, 6.366, 7.372], [3.919, 6.022, 5.322], [6.625, 0.3, 8.547], [1.715, 1.569, 8.348], [3.209, 3.936, 12.126], [4.995, 1.237, 6.713], [9.597, 8.398, 8.536], [3.162, 4.442, 8.777], [3.12, 7.67, 7.25], [1.366, 6.71, 5.504], [0.168, 1.156, 12.667], [1.218, 7.877, 17.873], [1.72, 9.613, 22.674], [1.721, 6.115, 22.678], [5.119, 4.29, 16.636], [3.881, 1.115, 18.533], [1.718, 2.612, 22.674], [1.693, 6.685, 16.254], [1.65, 5.988, 14.335], [10.011, 0.933, 18.354], [8.318, 8.725, 17.169], [0.228, 2.644, 19.022], [7.893, 6.64, 18.79], [0.759, 3.73, 15.885], [4.125, 4.365, 20.665], [5.126, 6.088, 18.915], [9.374, 4.371, 20.663], [2.871, 7.864, 22.25], [3.726, 7.561, 17.011], [4.954, 0.514, 17.068], [9.378, 7.863, 20.665], [0.012, 5.98, 19.138], [2.867, 0.863, 22.247], [6.646, 0.866, 20.861], [6.34, 7.34, 17.799], [0.285, 9.613, 21.145], [5.536, 6.115, 21.149], [7.978, 8.279, 15.108], [2.962, 7.975, 18.798], [9.371, 0.87, 20.662], [1.4, 4.365, 20.86], [9.411, 9.617, 22.613], [9.409, 2.618, 22.614], [2.848, 2.556, 17.646], [9.413, 6.115, 22.62], [6.034, 9.144, 18.715], [8.147, 1.085, 17.827], [4.019, 8.802, 15.28], [4.093, 4.342, 18.287], [6.65, 4.366, 20.859], [2.962, 9.845, 18.811], [8.871, 4.724, 14.756], [4.231, 0.069, 14.463], [4.121, 0.864, 20.664], [6.972, 6.114, 22.677], [4.162, 9.616, 22.622], [1.0, 2.053, 11.639], [1.894, 2.234, 15.757], [8.116, 0.865, 22.246], [10.34, 9.592, 19.085], [4.162, 6.112, 22.618], [8.121, 7.864, 22.248], [1.405, 7.864, 20.858], [2.867, 4.362, 22.248], [6.969, 2.617, 22.675], [6.652, 7.863, 20.86], [5.532, 2.616, 21.148], [6.971, 9.614, 22.675], [6.811, 10.338, 17.161], [4.358, 7.451, 13.837], [5.533, 9.614, 21.149], [0.711, 0.729, 16.732], [5.952, 8.506, 16.08], [0.282, 2.615, 21.145], [2.384, 5.317, 17.689], [8.119, 4.365, 22.248], [1.396, 0.864, 20.858], [6.023, 0.638, 13.824], [0.284, 6.116, 21.149], [5.125, 2.671, 19.057], [9.693, 7.706, 18.495], [4.127, 7.87, 20.667], [4.159, 2.614, 22.617], [8.884, 4.301, 17.436], [7.529, 6.407, 16.176], [0.462, 4.332, 17.959], [5.962, 2.266, 14.999], [2.028, 8.556, 15.319], [4.833, 2.926, 10.997], [7.392, 10.297, 15.067], [3.57, 5.382, 13.41], [3.454, 3.216, 14.926], [7.424, 5.229, 13.498], [0.577, 9.92, 15.194], [0.403, 7.375, 13.271], [6.511, 1.964, 12.283], [8.255, 4.779, 19.153], [0.24, 4.582, 14.093], [5.911, 9.322, 12.702]]}, "structure_after_r2SCAN": {"cell_angstrom": [10.5, 10.5, 28.0], "elements": "O Si O Si O O O Si Si Si Si O O O O O O O Si O O O O O O O O Si Si O O O Si Si Si Si O O O O O Si O Si Si O O Si O O O Si Si Si O O Si O O O O O O O O O O Si Si O O Si O O O O Hf O Hf O Hf O O O O O O O Hf O O O O Hf O Hf Hf Hf Hf Hf O O O O O O O O Hf Hf O O O O O O O O Hf Hf O O Hf O Hf O O Hf O Hf O Hf O O Hf O Hf O Hf Hf O Hf O O O O Mg O O Mg O Mg O Mg Mg Mg O Mg Mg O", "tags": "1110001101110111100011001101110100101100111100011110000000010000010000011221121111111212211212212211222212111121112221121222222221121121221211221111111111111111", "positions_angstrom": [[9.576, 5.99, 12.634], [1.992, 3.24, 11.214], [6.17, 2.7, 9.674], [8.991, 2.382, 6.425], [5.299, 9.043, 7.324], [9.316, 6.219, 5.339], [3.147, 1.96, 10.537], [8.076, 2.186, 11.717], [4.609, 7.704, 7.907], [8.803, 4.99, 16.112], [9.665, 4.89, 11.479], [1.883, 10.12, 10.194], [9.418, 9.768, 7.687], [0.062, 10.01, 12.081], [6.91, 5.683, 9.758], [1.58, 7.932, 11.808], [4.316, 5.094, 9.72], [3.86, 3.095, 8.212], [1.38, 1.75, 6.784], [6.755, 5.609, 5.332], [1.936, 4.066, 9.766], [4.862, 7.607, 9.494], [10.026, 8.776, 5.338], [5.055, 3.831, 6.073], [8.336, 3.849, 11.82], [8.378, 1.543, 10.266], [8.08, 2.36, 7.779], [5.43, 6.205, 10.091], [5.724, 7.538, 12.856], [9.833, 8.295, 14.488], [10.437, 7.407, 7.537], [0.589, 4.196, 11.889], [5.292, 5.45, 6.005], [2.692, 6.386, 6.356], [2.633, 0.838, 9.475], [8.342, 5.941, 8.965], [5.337, 6.416, 11.71], [9.502, 5.362, 9.936], [0.071, 2.704, 6.698], [8.96, 0.892, 5.721], [7.05, 6.888, 13.563], [5.015, 3.214, 15.065], [10.098, 6.054, 16.37], [0.922, 9.114, 10.996], [9.948, 10.167, 6.188], [8.339, 5.241, 7.524], [8.464, 3.611, 5.506], [7.262, 1.746, 9.042], [5.4, 4.353, 13.953], [9.161, 1.582, 12.792], [0.891, 0.916, 14.123], [4.161, 2.634, 6.69], [5.199, 0.071, 7.839], [8.218, 5.172, 5.905], [0.951, 0.298, 6.186], [2.693, 2.35, 6.019], [10.4, 7.28, 5.906], [2.547, 5.174, 7.449], [3.906, 0.121, 8.818], [10.319, 8.584, 9.929], [8.208, 7.57, 8.806], [5.4, 6.366, 7.372], [3.919, 6.022, 5.322], [6.625, 0.3, 8.547], [1.715, 1.569, 8.348], [3.235, 3.838, 12.098], [4.995, 1.237, 6.713], [9.597, 8.398, 8.536], [3.162, 4.442, 8.777], [3.12, 7.67, 7.25], [1.366, 6.71, 5.504], [0.192, 1.006, 12.636], [1.157, 7.475, 17.774], [1.653, 9.17, 22.554], [1.654, 5.672, 22.558], [5.071, 3.926, 16.563], [3.762, 0.681, 18.416], [1.651, 2.169, 22.555], [1.724, 6.337, 16.162], [1.728, 5.779, 14.222], [9.908, 0.528, 18.266], [8.258, 8.372, 17.1], [0.137, 2.234, 18.92], [7.828, 6.235, 18.677], [0.8, 3.555, 15.785], [4.058, 3.922, 20.545], [5.103, 5.643, 18.83], [9.307, 3.927, 20.544], [2.804, 7.42, 22.13], [3.704, 7.191, 16.954], [4.714, -0.087, 16.9], [9.311, 7.42, 20.545], [-0.06, 5.56, 19.018], [2.8, 0.42, 22.127], [6.578, 0.422, 20.741], [6.272, 6.92, 17.684], [0.218, 9.17, 21.025], [5.468, 5.671, 21.029], [8.006, 7.949, 15.037], [2.883, 7.55, 18.723], [9.304, 0.426, 20.542], [1.333, 3.922, 20.74], [9.344, 9.174, 22.493], [9.342, 2.174, 22.495], [2.755, 2.186, 17.598], [9.346, 5.672, 22.5], [5.957, 8.744, 18.638], [8.041, 0.686, 17.747], [4.02, 8.652, 15.31], [4.045, 3.921, 18.208], [6.582, 3.923, 20.739], [2.854, 9.422, 18.781], [8.853, 4.364, 14.64], [4.321, -0.244, 14.228], [4.054, 0.421, 20.545], [6.905, 5.671, 22.558], [4.095, 9.172, 22.502], [1.076, 1.919, 11.681], [1.818, 1.971, 15.689], [8.049, 0.422, 22.126], [10.271, 9.177, 18.972], [4.095, 5.669, 22.498], [8.054, 7.421, 22.129], [1.338, 7.421, 20.739], [2.8, 3.919, 22.129], [6.902, 2.174, 22.556], [6.585, 7.42, 20.741], [5.464, 2.173, 21.028], [6.904, 9.17, 22.555], [6.709, 9.939, 17.072], [4.403, 7.313, 13.829], [5.466, 9.17, 21.03], [0.65, 0.427, 16.68], [5.946, 8.134, 16.012], [0.215, 2.172, 21.026], [2.372, 4.972, 17.653], [8.052, 3.922, 22.128], [1.329, 0.421, 20.738], [6.11, 0.355, 13.696], [0.217, 5.672, 21.029], [5.06, 2.18, 18.925], [9.633, 7.306, 18.364], [4.06, 7.427, 20.548], [4.092, 2.171, 22.497], [8.884, 3.927, 17.307], [7.51, 6.032, 16.076], [0.435, 3.95, 17.877], [5.98, 1.922, 14.978], [2.043, 8.303, 15.301], [4.849, 2.821, 11.036], [7.362, 9.94, 15.019], [3.656, 5.342, 13.264], [3.451, 2.746, 14.889], [7.33, 4.897, 13.502], [0.58, 9.647, 15.139], [0.52, 7.227, 13.206], [6.567, 1.812, 12.259], [8.237, 4.387, 19.016], [0.235, 4.432, 13.97], [6.087, 9.072, 12.568]]}, "notes_on_the_results": {"known_limit": "The melt's height was fixed by an assumed volume for each oxide, mostly near its crystal's, so the added thickness largely repeats that input, and says little about which volumes suit a glass. Also, the blank's own HfO₂ opens about two Si–O–Si bridges a cell, and leaves about four more oxygens on one Si, so a gain in bridges against the blank needn't mean that a layer makes any. "}, "run_times": ["melt and quench of 2 cells with the learned potential PET-MAD, 64 runs (160 atoms): 1,959 to 4,689 s each on 4 vCPUs (AMD EPYC, Intel Xeon).", "r²SCAN relaxation, 128 runs (160 atoms): 95 to 532 s each on 16 vCPUs (AMD EPYC, Intel Xeon).", "HSE06 single point, 4 runs (160 atoms): 400 to 609 s each on 16 vCPUs (AMD EPYC, Intel Xeon)."]}